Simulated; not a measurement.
{"material": "amorphous SiO₂/largely crystalline HfO₂ with an oxide layer of 50% Yb and 50% Zr, at 3.6×10¹⁴ cations/cm²", "family": "thinner and thicker dipole layers between amorphous silica and largely crystalline hafnia", "design": {"dopant": "Zr", "codopant": "Yb", "share": 50, "cations": 4}, "added_cations_1e14_per_cm2": {"Yb": 1.81, "Zr": 1.81}, "method": "Learned potentials made this structure. NEP89 quenched the two films, and PET-MAD relaxed them, and then, with every mass set to 25 u, melted the middle of the stack at 5000 K, held it at 3200 K for 4.5 ps, cooled it to 1400 K in 9 ps and then to 100 K, and relaxed it. r²SCAN in VASP at 420 eV (PAW, Γ point, dipole correction) then relaxed it for up to 12 steps, towards 0.12 eV/Å. Atoms tagged 0 stayed where the potentials put them, and those tagged 2 moved as one body. A threshold shift is the vacuum step of a blank, which is the same stack with a layer of HfO₂, less this stack's. The learned potential is poor for open 4f shells, so it melted Lu in place of Yb, and only the DFT relaxation tells the two apart. There Yb is trivalent, with its 4f electrons held in the core, so their levels are left out of the gap. Our DFT code has no PAW file of Eu, Gd or Yb with 4f in the core, so VASP calculated these cells. The undoped ones are our DFT code's. The blank's layer has as many cations as this one. What HSE06 adds to the blank is taken from a blank with eight. No cell was tested for whether bonds still join the silica to the hafnia.", "check_against_measurements": "At this dose the method failed its check. With La, Al and Y, mean shifts from the blank were 0.165 V off, where predicting no shift gives 0.166, though the three came out in the measured order. From the stack with no layer, which wasn't the check's zero, they were 0.05 V off. The measured values were interpolated or scaled from other doses, and the other elements and quantities are unchecked at this one. No measured shift was compared for Yb. No measured shift was compared for Zr.", "limits": "There is no silicon channel, gate metal or fixed charge, and the layer was put at the interface by hand. The potentials have no explicit long-range electrostatics. PET-MAD's energies favour large dipoles more than r²SCAN's do, so it probably exaggerates differences between layers. The slab's free faces can set its gap. The melt's height is fixed by an assumed volume for each oxide, which the added thickness mostly repeats.", "note": "This is one small glass. Its step scatters from glass to glass by 0.6 to 1.2 V, depending on the layer, so only the mean of many is a prediction. A state's shares are of its weight inside VASP's PAW spheres, and another division would give other shares.", "zero_of_the_shifts": "The blank only adds HfO₂ to HfO₂, which should shift nothing, yet its vacuum step lies 0.21 ± 0.05 V from that of the stack with no layer, for an unknown cause. So the zero of these shifts is unsure by about that much, and those from the blank were mostly more negative than the measured ones. This layer's mean shift is negative from the blank and positive from the stack with no layer, so the calculation doesn't show which way it moves a threshold.", "threshold_shift_of_all_cells_V": {"mean": -0.121, "standard_error": 0.069, "cells": 128, "mean_from_the_stack_with_no_layer": 0.092}, "r2SCAN": {"vacuum_step_hafnia_less_silica_eV": -1.226, "slab_gap_eV": 3.901, "highest_filled_state_shares": {"O": 0.92, "Si": 0.01, "Hf": 0.01, "Yb": 0.04, "Zr": 0.03}, "lowest_empty_state_shares": {"O": 0.61, "Si": 0.32, "Hf": 0.05, "Yb": 0.01, "Zr": 0.01}, "threshold_shift_V": -0.611, "largest_force_left_eV_per_angstrom": 0.166, "dopants": {"Yb": {"effective_coordination_number": 4.57, "oxygen_bond_angstrom": 2.155, "share_of_its_oxygens_on_Si": 0.33, "share_of_its_oxygens_on_Hf": 0.56}, "Zr": {"effective_coordination_number": 4.22, "oxygen_bond_angstrom": 2.014, "share_of_its_oxygens_on_Si": 0.44, "share_of_its_oxygens_on_Hf": 0.67}}, "Si_O_Si_bridges": 41, "oxygens_on_one_Si": 13, "O_O_bonds": 0}, "structure_from_the_learned_potentials": {"cell_angstrom": [10.5, 10.5, 28.0], "elements": "O Si Si O O Si Si O O Si O O O O O O Si Si O O O O O Si O O O O O Si O O Si Si Si O O O O O Si O Si O O Si O Si O O O O O O Si Si Si O Si O Si O O O O O Si Si Si O O O O O O O Hf O O Hf Hf O Hf O Hf O O Hf O O O Hf O O Hf O Hf O O Hf O O O O Hf O O O Hf Hf O O O Hf O Hf O Hf O O O Hf O Hf O Hf O O O Hf O O Hf O O Hf O Hf O O O Hf O O O O Yb O O Zr O Yb O Zr O", "tags": "01110110100100100000110011110000010110001101001101000110001101001101100012212112121121211212222111121122221221122221211121122112121112212211212211111111111", "positions_angstrom": [[3.617, 1.126, 7.474], [8.185, 2.89, 13.114], [6.95, 0.574, 11.487], [7.916, 0.782, 10.222], [2.63, 7.328, 5.648], [8.303, 5.875, 12.847], [4.564, 1.829, 10.946], [6.095, 4.151, 5.885], [4.398, 5.077, 13.35], [1.507, 3.139, 6.27], [9.418, 0.23, 6.101], [0.728, 6.149, 10.624], [2.141, 4.634, 6.031], [0.182, 6.115, 6.093], [5.765, 2.825, 10.286], [10.441, 2.784, 5.938], [6.279, 2.517, 6.075], [1.749, 6.162, 6.424], [7.219, 9.412, 6.953], [8.988, 1.961, 8.024], [5.404, 0.428, 11.009], [7.713, 9.302, 14.639], [2.459, 2.173, 5.374], [8.832, 9.543, 7.054], [7.553, 4.439, 13.087], [2.035, 8.284, 10.119], [8.73, 5.91, 11.271], [9.507, 2.881, 12.215], [9.32, 8.074, 6.658], [2.61, 7.685, 8.743], [4.846, 8.746, 6.414], [6.202, 2.205, 7.674], [6.778, 5.261, 6.875], [6.742, 8.717, 13.455], [9.443, 6.507, 7.029], [10.474, 8.267, 11.98], [7.142, 1.785, 12.547], [1.699, 2.822, 7.865], [9.465, 6.393, 8.661], [7.808, 2.2, 5.623], [0.056, 2.933, 10.96], [5.152, 7.301, 11.474], [3.26, 8.761, 6.191], [1.478, 3.367, 11.49], [5.09, 1.649, 5.358], [9.194, 1.832, 6.4], [3.254, 1.6, 9.968], [1.22, 7.509, 11.334], [9.324, 9.931, 8.553], [10.433, 1.484, 10.158], [3.969, 6.852, 9.057], [2.619, 8.9, 7.669], [6.53, 4.688, 8.375], [2.289, 7.186, 12.49], [3.022, 2.841, 16.981], [3.077, 2.262, 8.501], [6.088, 8.315, 7.32], [6.265, 6.781, 6.83], [9.809, 5.616, 10.076], [8.442, 2.536, 14.661], [3.602, 1.123, 5.843], [4.139, 2.273, 12.388], [8.343, 5.433, 6.53], [1.749, 6.509, 8.031], [7.224, 9.642, 12.199], [5.236, 8.496, 13.867], [5.746, 3.326, 8.752], [9.204, 0.916, 9.266], [5.102, 7.5, 9.965], [5.972, 8.356, 8.953], [3.092, 10.142, 5.341], [4.138, 3.494, 8.601], [6.684, 3.652, 16.782], [0.319, 7.887, 20.636], [0.368, 9.638, 22.591], [4.524, 0.008, 17.359], [1.734, 9.637, 21.116], [10.238, 10.294, 13.84], [1.568, 6.096, 18.97], [6.983, 2.63, 21.134], [8.738, 6.252, 16.109], [5.571, 0.885, 20.646], [0.255, 4.368, 18.394], [1.418, 2.687, 19.094], [9.574, 4.381, 22.226], [2.283, 9.876, 15.336], [8.426, 9.634, 22.656], [8.408, 2.632, 16.623], [9.562, 4.392, 16.582], [8.094, 4.38, 20.848], [1.559, 7.844, 17.058], [6.983, 6.131, 21.134], [3.169, 9.635, 22.65], [8.428, 6.134, 22.656], [1.734, 2.636, 21.113], [2.014, 4.225, 17.179], [5.911, 7.816, 18.452], [2.038, 1.446, 17.02], [7.394, 7.968, 17.136], [6.986, 9.632, 21.13], [9.575, 9.564, 18.346], [1.632, 9.8, 18.866], [5.613, 2.63, 22.606], [5.567, 4.38, 20.648], [1.732, 6.137, 21.116], [2.849, 7.887, 20.832], [6.636, 6.038, 19.025], [8.097, 7.882, 20.842], [9.573, 7.883, 22.226], [5.734, 4.221, 18.505], [6.811, 2.607, 19.091], [5.568, 7.876, 20.647], [8.427, 2.63, 22.659], [9.575, 0.884, 22.225], [5.613, 6.128, 22.607], [0.215, 7.884, 18.519], [0.317, 4.385, 20.634], [0.368, 1.058, 18.459], [7.298, 0.836, 17.044], [6.996, 5.952, 15.439], [0.37, 2.636, 22.592], [8.394, 9.634, 16.671], [6.596, 9.633, 19.046], [4.316, 4.384, 22.228], [5.612, 9.632, 22.597], [2.846, 6.246, 17.136], [7.531, 7.332, 13.003], [2.851, 0.884, 20.83], [9.925, 0.866, 16.53], [4.316, 7.883, 22.228], [4.645, 5.358, 17.293], [1.381, 2.473, 14.301], [5.802, 0.931, 18.454], [2.847, 4.389, 20.832], [0.369, 6.134, 22.592], [2.836, 9.569, 17.161], [0.322, 0.89, 20.634], [4.317, 0.883, 22.226], [9.54, 2.635, 18.406], [9.604, 6.3, 18.138], [8.1, 0.883, 20.839], [3.979, 6.978, 13.41], [3.17, 2.635, 22.643], [3.17, 6.137, 22.647], [9.432, 6.184, 14.015], [9.683, 8.141, 15.814], [5.341, 4.659, 15.278], [3.763, 3.153, 15.577], [3.341, 6.508, 15.254], [9.575, 8.519, 13.75], [4.241, 2.71, 18.145], [2.75, 3.505, 13.156], [4.027, 7.893, 17.784], [0.933, 0.825, 15.042], [9.925, 4.025, 9.884]]}, "structure_after_r2SCAN": {"cell_angstrom": [10.5, 10.5, 28.0], "elements": "O Si Si O O Si Si O O Si O O O O O O Si Si O O O O O Si O O O O O Si O O Si Si Si O O O O O Si O Si O O Si O Si O O O O O O Si Si Si O Si O Si O O O O O Si Si Si O O O O O O O Hf O O Hf Hf O Hf O Hf O O Hf O O O Hf O O Hf O Hf O O Hf O O O O Hf O O O Hf Hf O O O Hf O Hf O Hf O O O Hf O Hf O Hf O O O Hf O O Hf O O Hf O Hf O O O Hf O O O O Yb O O Zr O Yb O Zr O", "tags": "01110110100100100000110011110000010110001101001101000110001101001101100012212112121121211212222111121122221221122221211121122112121112212211212211111111111", "positions_angstrom": [[3.617, 1.126, 7.474], [8.298, 2.872, 13.075], [7.007, 0.568, 11.5], [7.972, 0.803, 10.244], [2.63, 7.328, 5.648], [8.376, 5.854, 12.83], [4.596, 1.801, 10.938], [6.095, 4.151, 5.885], [4.536, 5.094, 13.192], [1.507, 3.139, 6.27], [9.418, 0.23, 6.101], [0.782, 6.142, 10.585], [2.141, 4.634, 6.031], [0.182, 6.115, 6.093], [5.773, 2.827, 10.286], [10.441, 2.784, 5.938], [6.279, 2.517, 6.075], [1.749, 6.162, 6.424], [7.219, 9.412, 6.953], [8.988, 1.961, 8.024], [5.467, 0.419, 11.004], [7.81, 9.25, 14.617], [2.459, 2.173, 5.374], [8.832, 9.543, 7.054], [7.634, 4.412, 13.112], [2.074, 8.303, 10.123], [8.794, 5.842, 11.256], [9.568, 2.907, 12.114], [9.32, 8.074, 6.658], [2.61, 7.685, 8.743], [4.846, 8.746, 6.414], [6.202, 2.205, 7.674], [6.778, 5.261, 6.875], [6.82, 8.682, 13.439], [9.443, 6.507, 7.029], [10.508, 8.267, 11.909], [7.212, 1.782, 12.558], [1.699, 2.822, 7.865], [9.465, 6.393, 8.661], [7.808, 2.2, 5.623], [0.141, 2.93, 10.882], [5.204, 7.277, 11.449], [3.26, 8.761, 6.191], [1.57, 3.365, 11.402], [5.09, 1.649, 5.358], [9.194, 1.832, 6.4], [3.297, 1.573, 9.952], [1.265, 7.494, 11.311], [9.324, 9.931, 8.553], [10.503, 1.469, 10.108], [3.969, 6.852, 9.057], [2.619, 8.9, 7.669], [6.53, 4.688, 8.375], [2.325, 7.152, 12.471], [3.18, 2.849, 16.834], [3.077, 2.262, 8.501], [6.088, 8.315, 7.32], [6.265, 6.781, 6.83], [9.863, 5.597, 10.045], [8.671, 2.494, 14.591], [3.602, 1.123, 5.843], [4.158, 2.221, 12.388], [8.343, 5.433, 6.53], [1.749, 6.509, 8.031], [7.291, 9.634, 12.2], [5.312, 8.451, 13.85], [5.746, 3.326, 8.752], [9.236, 0.915, 9.26], [5.125, 7.472, 9.945], [5.972, 8.356, 8.953], [3.092, 10.142, 5.341], [4.138, 3.494, 8.601], [6.827, 3.639, 16.597], [0.516, 7.888, 20.438], [0.564, 9.639, 22.393], [4.71, -0.001, 17.211], [1.93, 9.638, 20.918], [10.314, 10.3, 13.779], [1.774, 6.113, 18.799], [7.179, 2.631, 20.937], [8.848, 6.291, 16.059], [5.768, 0.886, 20.448], [0.432, 4.37, 18.232], [1.624, 2.691, 18.915], [9.771, 4.382, 22.029], [2.462, 9.916, 15.163], [8.623, 9.635, 22.459], [8.562, 2.64, 16.533], [9.66, 4.418, 16.5], [8.29, 4.381, 20.65], [1.775, 7.85, 16.875], [7.179, 6.132, 20.936], [3.366, 9.636, 22.453], [8.625, 6.135, 22.458], [1.93, 2.637, 20.916], [2.177, 4.233, 17.031], [6.1, 7.807, 18.292], [2.211, 1.449, 16.856], [7.646, 7.946, 17.062], [7.182, 9.633, 20.932], [9.782, 9.569, 18.244], [1.848, 9.795, 18.68], [5.809, 2.631, 22.409], [5.764, 4.38, 20.45], [1.929, 6.138, 20.918], [3.045, 7.888, 20.634], [6.83, 6.029, 18.843], [8.294, 7.883, 20.645], [9.769, 7.884, 22.028], [5.916, 4.213, 18.328], [7.02, 2.607, 18.897], [5.765, 7.876, 20.45], [8.624, 2.631, 22.462], [9.771, 0.884, 22.027], [5.81, 6.129, 22.409], [0.432, 7.9, 18.334], [0.514, 4.386, 20.437], [0.584, 1.06, 18.297], [7.477, 0.845, 16.898], [7.104, 6.008, 15.382], [0.566, 2.637, 22.394], [8.582, 9.655, 16.607], [6.794, 9.635, 18.855], [4.512, 4.385, 22.031], [5.809, 9.633, 22.4], [3.033, 6.246, 17.016], [7.585, 7.3, 12.945], [3.048, 0.885, 20.632], [10.098, 0.835, 16.423], [4.512, 7.884, 22.031], [4.806, 5.351, 17.178], [1.432, 2.546, 14.215], [5.98, 0.935, 18.282], [3.044, 4.39, 20.635], [0.565, 6.135, 22.395], [3.035, 9.56, 16.967], [0.518, 0.891, 20.437], [4.514, 0.884, 22.029], [9.758, 2.629, 18.254], [9.822, 6.314, 18.024], [8.296, 0.883, 20.642], [4.064, 6.971, 13.305], [3.367, 2.636, 22.445], [3.367, 6.138, 22.45], [9.518, 6.194, 13.975], [9.856, 8.155, 15.749], [5.482, 4.678, 15.124], [3.898, 3.177, 15.418], [3.51, 6.422, 15.134], [9.661, 8.523, 13.691], [4.421, 2.709, 17.978], [2.831, 3.558, 13.093], [4.236, 7.894, 17.592], [1.072, 0.846, 14.905], [10.019, 4.018, 9.798]]}, "run_times": ["melt and quench of 2 cells with the learned potential PET-MAD, 64 runs (155 atoms): 2,494 to 3,785 s each on 4 vCPUs (AMD EPYC, Intel Xeon).", "r²SCAN relaxation in VASP, 128 runs (155 atoms): 905 to 5,719 s each on 16 vCPUs (AMD EPYC, Intel Xeon).", "HSE06 single point in VASP, 4 runs (155 atoms): 1,157 to 1,692 s each on 16 vCPUs (AMD EPYC, Intel Xeon)."]}